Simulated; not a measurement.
{"material": "amorphous SiO₂/largely crystalline HfO₂ with an oxide layer of 75% Sm and 25% Ta", "family": "dipole layers between amorphous silica and largely crystalline hafnia", "design": {"dopant": "Sm", "codopant": "Ta", "share": 25}, "added_cations_1e14_per_cm2": {"Sm": 5.44, "Ta": 1.81}, "method": "Learned potentials made this structure. NEP89 quenched the two films, and PET-MAD relaxed them, and then, with every mass set to 25 u, melted the middle of the stack at 5000 K, held it at 3200 K for 4.5 ps, cooled it to 1400 K in 9 ps and then to 100 K, and relaxed it. r²SCAN in our DFT code at 500 eV (PAW, Γ point, dipole correction) then relaxed it for up to 12 steps, towards 0.12 eV/Å. Atoms tagged 0 stayed where the potentials put them, and those tagged 2 moved as one body. The undoped stacks' and crystalline oxides' values were calculated beforehand in our DFT code, with the same PAW files. A threshold shift is the vacuum step of a blank, which is the same stack with a layer of HfO₂, less this stack's. The learned potential is poor for open 4f shells, so it melted Y in place of Sm, and only the DFT relaxation tells the two apart. There Sm is trivalent, with its 4f electrons held in the core, so their levels are left out of the gap.", "check_against_measurements": "This method missed its check: for six elements, differences between mean shifts were 0.32 V off, where 0.25 was allowed and predicting no change gives 0.44. That supports a large change's direction, and not its size. The other quantities are unchecked. No measured shift was compared for Sm.", "limits": "There is no silicon channel, gate metal or fixed charge, and the layer was put at the interface by hand. The potentials have no explicit long-range electrostatics. PET-MAD's energies favour large dipoles more than r²SCAN's do, so it probably exaggerates differences between layers. The slab's free faces can set its gap. The melt's height is fixed by an assumed volume for each oxide, which the added thickness mostly repeats.", "note": "This is one small glass. Its step scatters from glass to glass by 0.6 to 1.2 V, depending on the layer, so only the mean of many is a prediction. A state's shares are as our DFT code divides it among the atoms, and another division would give other shares.", "caution": "Some of these results are doubtful; see the notes after them.", "zero_of_the_shifts": "The blank only adds HfO₂ to HfO₂, which should shift nothing, yet its vacuum step lies 0.26 ± 0.05 V from that of the stack with no layer, for an unknown cause. So the zero of these shifts is unsure by about that much, and those from the blank were mostly more negative than the measured ones.", "threshold_shift_of_all_cells_V": {"mean": -0.351, "standard_error": 0.07, "cells": 128, "mean_from_the_stack_with_no_layer": -0.087}, "r2SCAN": {"vacuum_step_hafnia_less_silica_eV": -0.348, "slab_gap_eV": 3.732, "highest_filled_state_shares": {"O": 0.95, "Si": 0.0, "Hf": 0.05, "Sm": 0.0, "Ta": 0.0}, "lowest_empty_state_shares": {"O": 0.37, "Si": 0.01, "Hf": 0.06, "Sm": 0.04, "Ta": 0.52}, "threshold_shift_V": -0.448, "largest_force_left_eV_per_angstrom": 0.291, "dopants": {"Sm": {"effective_coordination_number": 4.77, "oxygen_bond_angstrom": 2.307, "share_of_its_oxygens_on_Si": 0.21, "share_of_its_oxygens_on_Hf": 0.71}, "Ta": {"effective_coordination_number": 4.59, "oxygen_bond_angstrom": 1.922, "share_of_its_oxygens_on_Si": 0.2, "share_of_its_oxygens_on_Hf": 0.6}}, "Si_O_Si_bridges": 45, "oxygens_on_one_Si": 6, "O_O_bonds": 0}, "structure_from_the_learned_potentials": {"cell_angstrom": [10.5, 10.5, 29.0], "elements": "O Si O O Si O O O Si O O O Si Si O O Si O O Si Si Si O O O O O O O Si Si O O Si O Si Si O Si O O O O O O O Si O O Si O Si O Si O Si O O O Si O O O Si O O Si Si O O O O O O Hf O O Hf O Hf O Hf O O Hf O O O O O O Hf O O Hf Hf O O Hf O Hf O O O O O O Hf Hf Hf O Hf O Hf Hf O Hf O O O O Hf O O O Hf Hf O O Hf O O O Hf O O Hf O O O Hf O O O O Sm O Sm O O O Ta O Sm O Sm O Sm O Ta O O Sm O O O", "tags": "1110100111100111100000000110110111001101000010001111101001101001000010112221222212112121221121211111221121111122211211221122122112221211122212211111111111111111111111", "positions_angstrom": [[6.104, 2.556, 14.547], [10.08, 6.974, 13.131], [5.802, 5.952, 9.008], [5.727, 4.44, 7.154], [6.041, 7.546, 10.942], [9.86, 3.636, 5.754], [4.069, 10.345, 7.493], [6.483, 8.873, 11.837], [1.95, 0.644, 10.616], [7.143, 4.044, 9.61], [8.662, 7.814, 12.959], [3.89, 1.062, 5.15], [5.192, 7.603, 5.938], [5.561, 1.984, 10.991], [0.754, 4.846, 9.727], [3.165, 5.871, 9.029], [1.568, 6.121, 9.143], [2.062, 2.992, 5.503], [9.553, 6.292, 5.912], [6.739, 4.906, 8.312], [4.602, 10.347, 5.948], [10.162, 10.208, 6.38], [0.714, 2.523, 7.69], [4.682, 3.587, 5.066], [3.867, 2.398, 7.409], [8.04, 10.427, 13.131], [2.361, 1.381, 11.985], [0.279, 1.008, 5.583], [8.88, 2.191, 9.052], [8.341, 8.518, 9.252], [3.622, 2.554, 5.789], [1.355, 7.294, 10.233], [4.334, 3.059, 11.329], [8.072, 9.124, 12.109], [6.201, 0.14, 6.115], [4.479, 6.776, 8.782], [1.812, 8.12, 11.573], [0.563, 1.303, 10.109], [4.22, 1.172, 8.435], [3.004, 0.983, 9.468], [7.399, 4.626, 5.178], [4.439, 8.884, 5.24], [8.222, 4.952, 7.625], [5.248, 6.187, 5.144], [5.472, 1.494, 9.421], [1.017, 6.368, 7.62], [5.783, 4.693, 5.562], [9.318, 7.638, 8.248], [7.388, 7.429, 9.976], [0.317, 4.48, 11.246], [1.894, 9.606, 10.974], [2.953, 2.863, 12.236], [4.089, 2.486, 16.629], [8.778, 4.847, 6.079], [5.75, 6.428, 12.046], [7.301, 9.563, 6.618], [8.658, 9.953, 5.839], [1.699, 3.896, 11.93], [0.645, 8.13, 12.738], [10.303, 7.266, 7.004], [7.157, 2.29, 11.258], [10.142, 0.188, 7.934], [4.367, 7.405, 7.309], [8.218, 3.039, 10.268], [7.586, 9.566, 8.221], [0.325, 8.695, 6.35], [10.347, 1.604, 8.702], [0.586, 2.57, 6.075], [9.476, 3.565, 11.152], [6.732, 8.081, 6.215], [8.849, 9.317, 10.639], [4.75, 7.891, 9.957], [8.797, 9.449, 21.919], [5.298, 6.726, 22.119], [1.799, 8.2, 23.504], [6.842, 0.419, 20.294], [3.54, 1.804, 23.928], [0.044, 0.364, 22.398], [5.291, 4.197, 21.922], [0.045, 5.613, 22.405], [6.943, 5.243, 20.236], [5.3, 8.2, 23.509], [1.917, 2.157, 18.765], [0.398, 7.92, 20.026], [7.046, 0.362, 22.405], [5.668, 0.312, 18.09], [7.044, 1.802, 23.933], [9.746, 8.711, 15.94], [0.048, 9.495, 23.871], [1.796, 6.726, 22.116], [8.97, 2.46, 19.342], [7.547, 1.191, 18.565], [1.794, 1.476, 22.112], [2.518, 7.913, 18.541], [8.792, 2.949, 23.509], [1.694, 9.422, 19.753], [8.622, 10.015, 18.549], [0.947, 10.145, 18.026], [5.203, 9.711, 16.369], [2.468, 7.154, 15.723], [1.792, 2.948, 23.506], [7.051, 9.496, 23.882], [2.235, 5.448, 17.777], [7.032, 2.814, 17.272], [3.547, 7.056, 23.928], [3.313, 0.008, 16.789], [3.553, 5.682, 20.256], [3.733, 1.483, 18.396], [5.463, 3.893, 16.101], [3.948, 6.782, 17.077], [0.044, 1.801, 23.929], [3.546, 5.613, 22.403], [8.797, 6.726, 22.117], [2.654, 1.584, 15.246], [0.13, 1.381, 18.637], [8.795, 1.479, 22.116], [1.749, 6.242, 19.519], [0.189, 0.261, 20.306], [3.55, 9.498, 23.88], [0.049, 7.054, 23.933], [0.167, 5.322, 20.252], [8.854, 8.45, 19.747], [5.303, 9.447, 21.923], [5.296, 1.475, 22.119], [5.024, 8.336, 18.026], [8.799, 8.2, 23.506], [7.045, 5.611, 22.407], [8.837, 6.878, 18.437], [6.962, 8.124, 20.128], [3.545, 0.362, 22.402], [7.035, 4.244, 23.883], [1.802, 9.447, 21.919], [1.138, 0.245, 14.968], [5.292, 2.95, 23.508], [9.786, 4.628, 16.882], [10.221, 6.291, 14.618], [5.551, 9.399, 19.759], [8.786, 4.199, 21.925], [7.049, 7.052, 23.934], [1.792, 4.197, 21.922], [5.172, 4.575, 19.757], [0.037, 4.244, 23.879], [3.541, 4.247, 23.88], [3.582, 10.407, 19.984], [3.27, 2.882, 13.81], [9.359, 0.218, 15.08], [6.96, 10.442, 15.537], [1.398, 4.998, 15.816], [5.386, 0.872, 12.163], [3.079, 7.565, 12.352], [5.098, 7.859, 15.561], [6.205, 0.855, 13.891], [8.931, 2.469, 14.581], [4.449, 6.794, 13.7], [9.287, 1.548, 16.987], [8.74, 6.774, 16.274], [4.59, 0.189, 14.589], [1.416, 8.997, 16.238], [5.165, 5.198, 17.792], [8.581, 3.319, 16.134], [4.961, 2.692, 19.354], [10.308, 5.755, 12.093], [8.854, 4.683, 19.478], [1.402, 2.894, 15.873], [7.367, 4.832, 15.724], [4.203, 5.252, 15.366]]}, "structure_after_r2SCAN": {"cell_angstrom": [10.5, 10.5, 29.0], "elements": "O Si O O Si O O O Si O O O Si Si O O Si O O Si Si Si O O O O O O O Si Si O O Si O Si Si O Si O O O O O O O Si O O Si O Si O Si O Si O O O Si O O O Si O O Si Si O O O O O O Hf O O Hf O Hf O Hf O O Hf O O O O O O Hf O O Hf Hf O O Hf O Hf O O O O O O Hf Hf Hf O Hf O Hf Hf O Hf O O O O Hf O O O Hf Hf O O Hf O O O Hf O O Hf O O O Hf O O O O Sm O Sm O O O Ta O Sm O Sm O Sm O Ta O O Sm O O O", "tags": "1110100111100111100000000110110111001101000010001111101001101001000010112221222212112121221121211111221121111122211211221122122112221211122212211111111111111111111111", "positions_angstrom": [[6.391, 2.602, 14.169], [10.214, 7.035, 13.073], [5.82, 5.978, 8.975], [5.727, 4.44, 7.154], [6.102, 7.447, 10.826], [9.86, 3.636, 5.754], [4.069, 10.345, 7.493], [6.536, 8.71, 11.849], [1.979, 0.694, 10.624], [7.133, 4.045, 9.609], [8.746, 7.812, 12.949], [3.89, 1.062, 5.15], [5.192, 7.603, 5.938], [5.516, 2.004, 10.94], [0.755, 4.864, 9.706], [3.176, 5.864, 9.042], [1.579, 6.129, 9.125], [2.062, 2.992, 5.503], [9.553, 6.292, 5.912], [6.739, 4.906, 8.312], [4.602, 10.347, 5.948], [10.162, 10.208, 6.38], [0.714, 2.523, 7.69], [4.682, 3.587, 5.066], [3.867, 2.398, 7.409], [8.154, 10.484, 12.795], [2.328, 1.443, 12.008], [0.279, 1.008, 5.583], [8.873, 2.173, 9.077], [8.364, 8.516, 9.207], [3.622, 2.554, 5.789], [1.343, 7.37, 10.124], [4.305, 3.068, 11.369], [8.129, 9.044, 12.016], [6.201, 0.14, 6.115], [4.479, 6.776, 8.782], [1.889, 8.147, 11.458], [0.573, 1.305, 10.108], [4.22, 1.172, 8.435], [3.028, 1.066, 9.489], [7.399, 4.626, 5.178], [4.439, 8.884, 5.24], [8.222, 4.952, 7.625], [5.248, 6.187, 5.144], [5.495, 1.567, 9.355], [1.017, 6.368, 7.62], [5.783, 4.693, 5.562], [9.318, 7.638, 8.248], [7.446, 7.395, 9.894], [0.288, 4.519, 11.217], [2.017, 9.65, 10.917], [2.901, 2.936, 12.247], [4.454, 2.582, 16.328], [8.778, 4.847, 6.079], [5.849, 6.223, 11.791], [7.301, 9.563, 6.618], [8.658, 9.953, 5.839], [1.661, 3.96, 11.922], [0.707, 8.219, 12.597], [10.303, 7.266, 7.004], [7.114, 2.32, 11.279], [10.142, 0.188, 7.934], [4.367, 7.405, 7.309], [8.198, 3.043, 10.278], [7.586, 9.566, 8.221], [0.325, 8.695, 6.35], [10.347, 1.604, 8.702], [0.586, 2.57, 6.075], [9.458, 3.593, 11.133], [6.732, 8.081, 6.215], [8.908, 9.259, 10.574], [4.806, 7.923, 9.904], [9.275, 9.612, 21.482], [5.776, 6.889, 21.682], [2.277, 8.363, 23.068], [7.37, 0.539, 19.878], [4.018, 1.967, 23.491], [0.523, 0.527, 21.961], [5.769, 4.36, 21.485], [0.523, 5.776, 21.968], [7.408, 5.415, 19.809], [5.778, 8.362, 23.072], [2.527, 2.211, 18.66], [0.872, 8.131, 19.603], [7.524, 0.525, 21.969], [6.136, 0.393, 17.714], [7.522, 1.965, 23.496], [9.852, 8.869, 15.457], [0.526, 9.658, 23.435], [2.274, 6.888, 21.68], [9.523, 2.49, 18.833], [8.065, 1.253, 18.091], [2.272, 1.639, 21.676], [2.863, 8.038, 18.048], [9.27, 3.112, 23.072], [2.115, 9.686, 19.308], [8.919, 9.946, 18.036], [1.286, 10.308, 17.544], [5.562, 9.751, 16.105], [3.125, 7.346, 15.32], [2.27, 3.111, 23.069], [7.529, 9.658, 23.445], [2.62, 5.559, 17.406], [7.409, 2.902, 16.873], [4.025, 7.219, 23.491], [3.722, 0.08, 16.632], [4.04, 5.888, 19.804], [4.299, 1.616, 18.152], [5.841, 3.953, 15.788], [4.343, 6.88, 16.828], [0.522, 1.964, 23.492], [4.024, 5.776, 21.966], [9.275, 6.889, 21.681], [2.994, 1.383, 15.151], [0.737, 1.665, 18.003], [9.273, 1.642, 21.679], [2.189, 6.446, 19.173], [0.657, 0.468, 19.819], [4.028, 9.661, 23.443], [0.527, 7.216, 23.496], [0.622, 5.52, 19.846], [9.301, 8.573, 19.365], [5.781, 9.609, 21.486], [5.774, 1.638, 21.682], [5.396, 8.419, 17.775], [9.277, 8.362, 23.069], [7.523, 5.774, 21.97], [9.288, 7.014, 18.001], [7.435, 8.206, 19.797], [4.023, 0.525, 21.966], [7.513, 4.407, 23.446], [2.28, 9.61, 21.482], [1.557, 0.109, 14.622], [5.77, 3.113, 23.071], [10.198, 4.498, 16.604], [10.529, 6.418, 14.545], [6.066, 9.516, 19.41], [9.264, 4.361, 21.488], [7.528, 7.215, 23.497], [2.27, 4.36, 21.486], [5.657, 4.726, 19.381], [0.516, 4.407, 23.442], [4.019, 4.41, 23.443], [4.08, 10.51, 19.624], [3.099, 3.04, 13.854], [9.767, 0.378, 14.54], [7.203, 10.537, 15.164], [1.953, 4.689, 15.482], [5.343, 0.759, 11.948], [3.133, 7.495, 12.17], [5.835, 7.833, 15.389], [6.411, 0.881, 13.576], [9.558, 2.742, 14.13], [4.715, 6.923, 13.554], [9.54, 1.567, 16.481], [8.647, 7.075, 15.895], [4.795, 0.234, 14.374], [1.528, 8.782, 15.926], [5.62, 5.306, 17.406], [8.962, 3.425, 15.702], [5.57, 2.835, 19.006], [10.298, 5.825, 12.01], [9.326, 4.75, 19.001], [1.645, 2.493, 16.136], [7.705, 4.878, 15.278], [4.454, 5.209, 15.07]]}, "notes_on_the_results": {"known_limit": "Where our DFT code holds a lanthanide's 4f shell in the core, it uses pslibrary's PAW files with an added f projector. That projector was set by agreement with VASP, so a repeat in VASP isn't wholly independent. "}, "run_times": ["melt and quench of 2 cells with the learned potential PET-MAD, 64 runs (166 atoms): 3,091 to 5,809 s each on 4 vCPUs (AMD EPYC, Intel Xeon).", "r²SCAN relaxation in our DFT code, 128 runs (166 atoms): 147 to 1,119 s each on 16 vCPUs (AMD EPYC, Intel Xeon).", "HSE06 single point in our DFT code, 4 runs (166 atoms): 480 to 665 s each on 16 vCPUs (AMD EPYC)."]}